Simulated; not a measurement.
{"material": "amorphous SiO₂/largely crystalline HfO₂ with an oxide layer of 75% Th and 25% Sr", "family": "dipole layers between amorphous silica and largely crystalline hafnia", "design": {"dopant": "Sr", "codopant": "Th", "share": 75}, "added_cations_1e14_per_cm2": {"Sr": 1.81, "Th": 5.44}, "method": "Learned potentials made this structure. NEP89 quenched the two films, and PET-MAD relaxed them, and then, with every mass set to 25 u, melted the middle of the stack at 5000 K, held it at 3200 K for 4.5 ps, cooled it to 1400 K in 9 ps and then to 100 K, and relaxed it. r²SCAN at 500 eV (PAW, Γ point, dipole correction) then relaxed it for up to 12 steps, towards 0.12 eV/Å. Atoms tagged 0 stayed where the potentials put them, and those tagged 2 moved as one body. The undoped stacks' and crystalline oxides' values were calculated beforehand in the DFT code, with the same PAW files. A threshold shift is the vacuum step of a blank, which is the same stack with a layer of HfO₂, less this stack's.", "check_against_measurements": "This method missed its check: for six elements, differences between mean shifts were 0.32 V off, where 0.25 was allowed and predicting no change gives 0.44. That supports a large change's direction, and not its size. The other quantities are unchecked. Measured with Sr alone, in other stacks: the most negative of five caps of unknown dose (Kirsch et al., Applied Physics Letters, 2008), whose shifts were 0.25 to 0.6 V in size (Sivasubramani et al., VLSI Symposium 2007). No measured shift was compared for Th.", "limits": "There is no silicon channel, gate metal or fixed charge, and the layer was put at the interface by hand. The potentials have no explicit long-range electrostatics. PET-MAD's energies favour large dipoles more than r²SCAN's do, so it probably exaggerates differences between layers. The slab's free faces can set its gap. The melt's height is fixed by an assumed volume for each oxide, which the added thickness mostly repeats.", "note": "This is one small glass. Its step scatters from glass to glass by 0.6 to 1.2 V, depending on the layer, so only the mean of many is a prediction. A state's shares are as the DFT code divides it among the atoms, and another division would give other shares.", "zero_of_the_shifts": "The blank only adds HfO₂ to HfO₂, which should shift nothing, yet its vacuum step lies 0.26 ± 0.05 V from that of the stack with no layer, for an unknown cause. So the zero of these shifts is unsure by about that much, and those from the blank were mostly more negative than the measured ones.", "threshold_shift_of_all_cells_V": {"mean": -0.555, "standard_error": 0.072, "cells": 128, "mean_from_the_stack_with_no_layer": -0.291}, "r2SCAN": {"vacuum_step_hafnia_less_silica_eV": -1.254, "slab_gap_eV": 4.105, "highest_filled_state_shares": {"O": 0.96, "Si": 0.02, "Hf": 0.01, "Sr": 0.0, "Th": 0.02}, "lowest_empty_state_shares": {"O": 0.43, "Si": 0.0, "Hf": 0.56, "Sr": 0.0, "Th": 0.01}, "threshold_shift_V": 0.8, "largest_force_left_eV_per_angstrom": 0.115, "dopants": {"Sr": {"effective_coordination_number": 6.04, "oxygen_bond_angstrom": 2.571, "share_of_its_oxygens_on_Si": 0.45, "share_of_its_oxygens_on_Hf": 0.64}, "Th": {"effective_coordination_number": 5.72, "oxygen_bond_angstrom": 2.361, "share_of_its_oxygens_on_Si": 0.67, "share_of_its_oxygens_on_Hf": 0.4}}, "Si_O_Si_bridges": 36, "oxygens_on_one_Si": 24, "O_O_bonds": 0}, "structure_from_the_learned_potentials": {"cell_angstrom": [10.5, 10.5, 30.0], "elements": "O O Si Si Si O O O Si O O Si O O Si O Si O Si Si O O O O O Si O Si O O O O Si O Si Si O O Si O O O O Si O O O O O O Si O O Si O O O O O O Si O Si O Si Si O O O Si Si O O O O O O O Hf O O Hf O Hf O Hf Hf O Hf O Hf Hf O O Hf O O O Hf O O O O O O Hf O O Hf O O Hf O O Hf O Hf O Hf O Hf Hf Hf O Hf O Hf O O O Hf O O O O O O O O O Hf O O Hf O O Sr O Th O O Th O O Sr O O O Th O O O Th O Th Th", "tags": "1110001110011001101110100001111000000010001001111010111100111110101110002211112111212211122112112221222112211121111121111221221112121211221111121111111111111111111111", "positions_angstrom": [[1.899, 9.207, 10.042], [9.659, 0.897, 10.239], [2.423, 9.238, 15.462], [5.177, 0.056, 6.95], [10.236, 8.836, 7.336], [8.065, 0.122, 8.65], [5.133, 0.646, 13.02], [1.556, 1.222, 10.895], [6.665, 0.941, 12.479], [1.141, 4.42, 7.73], [4.697, 5.555, 5.77], [2.125, 3.612, 14.867], [2.015, 7.579, 18.605], [2.021, 5.082, 5.365], [1.091, 3.98, 6.164], [3.721, 3.174, 12.558], [4.868, 6.108, 17.652], [6.965, 6.523, 6.913], [9.055, 10.046, 9.711], [4.755, 4.163, 9.44], [1.24, 6.542, 9.399], [5.476, 10.496, 8.513], [8.317, 6.806, 9.367], [4.266, 1.364, 6.551], [8.49, 2.088, 6.921], [3.159, 6.142, 5.896], [2.283, 10.496, 5.58], [5.236, 0.99, 9.783], [2.53, 7.656, 15.595], [10.054, 2.944, 11.794], [5.668, 8.052, 13.369], [9.384, 10.019, 6.54], [2.674, 8.983, 6.094], [4.204, 9.258, 6.671], [2.622, 1.268, 6.564], [8.585, 3.684, 6.577], [8.774, 4.814, 7.757], [2.877, 6.382, 7.483], [2.286, 0.283, 9.706], [6.706, 0.15, 6.344], [2.934, 7.616, 5.212], [1.292, 8.655, 6.925], [1.333, 9.794, 14.38], [8.154, 0.487, 7.071], [1.854, 2.555, 5.985], [8.322, 9.083, 10.757], [3.128, 4.549, 9.395], [7.427, 10.211, 13.292], [5.216, 4.923, 10.756], [9.471, 7.399, 7.144], [6.754, 6.86, 13.256], [7.084, 4.106, 5.986], [7.859, 7.159, 14.47], [10.492, 1.471, 11.45], [4.994, 2.547, 9.423], [4.848, 7.732, 17.521], [10.009, 3.853, 5.731], [5.543, 4.683, 8.133], [6.436, 0.842, 10.861], [10.306, 7.6, 11.19], [8.69, 7.49, 10.793], [5.871, 5.519, 13.461], [1.363, 7.675, 10.579], [2.164, 1.002, 8.123], [9.077, 6.093, 14.76], [2.068, 5.464, 8.546], [7.278, 2.316, 13.019], [3.789, 0.454, 10.357], [7.738, 6.876, 11.939], [8.352, 6.4, 7.776], [6.032, 5.204, 6.66], [10.206, 9.215, 8.917], [9.402, 3.309, 23.144], [1.896, 10.17, 22.525], [5.037, 10.221, 18.217], [2.445, 7.108, 11.62], [8.842, 4.826, 13.849], [10.163, 5.15, 21.27], [3.339, 8.57, 22.973], [6.962, 2.073, 18.442], [9.859, 1.648, 21.179], [0.631, 9.139, 18.219], [9.981, 8.653, 24.788], [5.927, 3.76, 21.894], [1.927, 1.575, 24.45], [3.108, 1.533, 22.787], [5.735, 9.726, 14.528], [4.996, 5.687, 21.993], [7.592, 1.105, 16.516], [4.156, 3.352, 22.94], [8.714, 1.39, 22.939], [0.773, 0.068, 20.879], [10.426, 6.056, 18.778], [6.838, 4.726, 23.684], [5.942, 10.232, 21.848], [10.265, 8.442, 16.635], [9.793, 7.003, 22.902], [7.24, 7.716, 24.715], [5.964, 6.59, 23.763], [4.908, 3.365, 20.199], [9.907, 10.145, 22.648], [1.532, 3.525, 22.65], [2.008, 8.621, 24.604], [6.92, 2.145, 22.358], [10.427, 0.492, 18.899], [0.653, 6.896, 24.363], [1.75, 6.785, 22.665], [1.941, 1.748, 21.074], [6.177, 6.771, 20.627], [2.385, 5.149, 20.791], [1.919, 5.0, 24.673], [5.095, 1.568, 19.054], [0.187, 8.608, 20.275], [2.248, 10.155, 19.443], [6.642, 8.842, 18.043], [6.096, 5.266, 17.054], [8.747, 5.213, 22.905], [7.37, 7.076, 18.902], [0.551, 3.393, 20.702], [3.418, 5.36, 17.39], [0.915, 6.684, 20.455], [3.05, 5.146, 22.964], [0.539, 3.358, 24.344], [7.264, 4.88, 20.751], [8.409, 8.513, 23.31], [9.923, 1.393, 24.632], [3.652, 8.796, 19.189], [5.982, 1.116, 15.493], [3.152, 8.148, 21.012], [7.406, 10.306, 23.308], [3.386, 4.258, 19.178], [9.943, 5.184, 24.685], [3.757, 9.935, 14.848], [5.424, 8.361, 22.526], [7.481, 6.966, 22.238], [7.594, 0.183, 20.743], [3.969, 6.736, 24.025], [4.335, 10.494, 23.211], [8.055, 2.993, 16.117], [10.428, 6.937, 14.475], [8.593, 1.272, 19.47], [5.695, 8.705, 20.05], [4.608, 0.844, 20.862], [0.715, 10.243, 24.238], [9.252, 0.632, 15.453], [3.784, 2.568, 18.057], [5.701, 3.547, 15.044], [4.801, 5.943, 19.318], [9.655, 9.291, 14.336], [9.199, 5.694, 16.344], [1.245, 2.742, 13.792], [3.804, 5.431, 12.391], [2.723, 5.042, 14.423], [1.059, 3.911, 16.068], [1.648, 1.804, 17.332], [8.063, 10.283, 18.119], [3.241, 2.47, 15.218], [2.076, 9.89, 16.927], [9.358, 2.717, 13.948], [9.345, 3.22, 19.278], [6.931, 9.227, 16.074], [1.511, 3.551, 19.002], [8.292, 4.935, 18.261], [10.234, 0.563, 12.785], [1.15, 6.23, 16.538], [2.96, 1.269, 13.151]]}, "structure_after_r2SCAN": {"cell_angstrom": [10.5, 10.5, 30.0], "elements": "O O Si Si Si O O O Si O O Si O O Si O Si O Si Si O O O O O Si O Si O O O O Si O Si Si O O Si O O O O Si O O O O O O Si O O Si O O O O O O Si O Si O Si Si O O O Si Si O O O O O O O Hf O O Hf O Hf O Hf Hf O Hf O Hf Hf O O Hf O O O Hf O O O O O O Hf O O Hf O O Hf O O Hf O Hf O Hf O Hf Hf Hf O Hf O Hf O O O Hf O O O O O O O O O Hf O O Hf O O Sr O Th O O Th O O Sr O O O Th O O O Th O Th Th", "tags": "1110001110011001101110100001111000000010001001111010111100111110101110002211112111212211122112112221222112211121111121111221221112121211221111121111111111111111111111", "positions_angstrom": [[1.934, 9.217, 9.974], [9.619, 0.855, 10.376], [2.897, 9.684, 15.504], [5.177, 0.056, 6.95], [10.236, 8.836, 7.336], [8.065, 0.122, 8.65], [5.351, 1.173, 13.052], [1.629, 1.26, 10.776], [6.814, 1.429, 12.342], [1.141, 4.42, 7.73], [4.697, 5.555, 5.77], [2.311, 3.958, 14.924], [2.698, 8.054, 18.666], [2.021, 5.082, 5.365], [1.091, 3.98, 6.164], [3.574, 3.465, 12.403], [5.48, 6.713, 17.66], [6.965, 6.523, 6.913], [9.049, 10.04, 9.721], [4.756, 4.184, 9.442], [1.246, 6.555, 9.384], [5.476, 10.496, 8.513], [8.324, 6.791, 9.379], [4.266, 1.364, 6.551], [8.49, 2.088, 6.921], [3.159, 6.142, 5.896], [2.283, 10.496, 5.58], [5.253, 1.028, 9.759], [2.979, 8.097, 15.574], [10.316, 3.056, 11.635], [6.14, 8.523, 13.547], [9.384, 10.019, 6.54], [2.674, 8.983, 6.094], [4.204, 9.258, 6.671], [2.622, 1.268, 6.564], [8.585, 3.684, 6.577], [8.774, 4.814, 7.757], [2.877, 6.382, 7.483], [2.361, 0.276, 9.676], [6.706, 0.15, 6.344], [2.934, 7.616, 5.212], [1.292, 8.655, 6.925], [1.721, 10.306, 14.56], [8.154, 0.487, 7.071], [1.854, 2.555, 5.985], [8.279, 9.067, 10.726], [3.147, 4.6, 9.408], [7.697, 10.828, 13.222], [5.3, 4.952, 10.729], [9.471, 7.399, 7.144], [6.983, 7.154, 13.407], [7.084, 4.106, 5.986], [8.188, 7.344, 14.539], [10.631, 1.527, 11.39], [4.914, 2.564, 9.389], [5.502, 8.319, 17.448], [10.009, 3.853, 5.731], [5.543, 4.683, 8.133], [6.5, 1.017, 10.786], [10.339, 7.641, 11.155], [8.722, 7.5, 10.797], [5.965, 5.909, 13.646], [1.384, 7.706, 10.539], [2.164, 1.002, 8.123], [9.574, 6.507, 14.756], [2.068, 5.464, 8.546], [7.444, 2.861, 12.661], [3.852, 0.433, 10.377], [7.816, 6.92, 12.004], [8.352, 6.4, 7.776], [6.032, 5.204, 6.66], [10.206, 9.215, 8.917], [10.148, 3.834, 23.156], [2.642, 10.694, 22.537], [5.71, 10.791, 18.232], [2.501, 7.202, 11.577], [9.605, 5.24, 13.817], [10.847, 5.642, 21.288], [4.084, 9.095, 22.986], [7.605, 2.668, 18.577], [10.593, 2.166, 21.197], [1.262, 9.565, 18.297], [10.726, 9.178, 24.8], [6.635, 4.297, 21.866], [2.672, 2.1, 24.462], [3.853, 2.058, 22.799], [6.187, 10.291, 14.54], [5.731, 6.225, 22.004], [8.055, 1.733, 16.565], [4.902, 3.876, 22.952], [9.459, 1.915, 22.951], [1.497, 0.579, 20.904], [11.094, 6.579, 18.78], [7.583, 5.251, 23.696], [6.686, 10.74, 21.84], [10.736, 8.997, 16.768], [10.538, 7.528, 22.915], [7.985, 8.241, 24.727], [6.71, 7.115, 23.775], [5.521, 3.945, 20.204], [10.653, 10.67, 22.66], [2.277, 4.05, 22.662], [2.753, 9.146, 24.616], [7.732, 2.729, 22.252], [11.087, 0.928, 18.946], [1.399, 7.421, 24.376], [2.496, 7.31, 22.677], [2.666, 2.264, 21.099], [6.88, 7.329, 20.611], [3.08, 5.683, 20.787], [2.665, 5.525, 24.685], [5.741, 2.124, 19.083], [0.908, 9.096, 20.367], [2.959, 10.676, 19.477], [7.315, 9.377, 17.994], [6.686, 5.785, 17.157], [9.492, 5.738, 22.917], [8.006, 7.608, 18.847], [1.256, 3.891, 20.718], [4.072, 5.913, 17.333], [1.584, 7.167, 20.461], [3.796, 5.671, 22.976], [1.284, 3.883, 24.356], [7.889, 5.421, 20.636], [9.155, 9.038, 23.322], [10.668, 1.918, 24.644], [4.331, 9.301, 19.191], [6.425, 1.661, 15.56], [3.939, 8.712, 21.038], [8.152, 10.831, 23.32], [4.056, 4.833, 19.154], [10.689, 5.709, 24.697], [4.189, 10.385, 14.847], [6.169, 8.886, 22.538], [8.219, 7.488, 22.227], [8.397, 0.634, 20.81], [4.714, 7.261, 24.037], [5.08, 11.019, 23.224], [8.372, 3.63, 16.164], [10.797, 7.544, 14.519], [9.288, 1.774, 19.504], [6.436, 9.28, 20.036], [5.374, 1.447, 20.927], [1.46, 10.768, 24.25], [9.62, 1.283, 15.422], [4.549, 3.176, 17.958], [5.79, 4.065, 15.443], [5.374, 6.626, 19.326], [9.991, 9.757, 14.58], [9.779, 6.138, 16.346], [1.321, 3.059, 14.009], [3.963, 5.639, 12.342], [2.861, 5.391, 14.41], [1.576, 4.328, 16.328], [2.37, 2.22, 17.419], [8.648, 10.883, 18.116], [3.507, 2.854, 15.164], [2.684, 10.288, 17.011], [9.476, 3.081, 13.711], [10.052, 3.703, 19.277], [7.593, 9.796, 15.992], [2.251, 4.011, 19.044], [8.833, 5.325, 18.219], [10.556, 0.782, 12.833], [1.692, 6.631, 16.556], [3.069, 1.567, 13.165]]}, "run_times": ["melt and quench of 2 cells with the learned potential PET-MAD, 64 runs (166 atoms): 2,112 to 5,669 s each on 4 vCPUs (AMD EPYC, Intel Xeon).", "r²SCAN relaxation, 128 runs (166 atoms): 172 to 1,540 s each on 16 vCPUs (AMD EPYC, Intel Xeon).", "HSE06 single point, 4 runs (166 atoms): 456 to 964 s each on 16 vCPUs (AMD EPYC, Intel Xeon)."]}